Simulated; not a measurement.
{"formula": "CaRh4Si3", "space_group": "P4/mmm", "property": "optical response and colour of a metal", "method": {"name": "r²SCAN", "program": "dft", "known_error": "In our tests on 21 metals, its reflectance near 633 nm missed the measured one by 4 percentage points in the median, but by 19 to 28 in copper, TiN and AuAl₂, and in an earlier test by 38 in VN."}, "notes": ["The spectrum is that of independent particles, without local fields or spin–orbit coupling. The free electrons' damping isn't calculated, but taken as 0.1 eV. The transitions between bands are smeared by 0.1 eV, and their lifetimes, which would smooth peaks and dips, are left out.", "A reflectance is a flat surface's at normal incidence, and the colour is that of its mirror reflection in daylight. They and ε are means over polarisations. The film is free-standing and has that mean ε, and the sunlight is AM1.5G. The sphere is far smaller than the wavelength, and a value for a range is a mean over photon energy. The dip is the lowest clear local minimum from 390 to 750 nm, and its place is only rough.", "The lowest plasmon is taken as the first energy at which ε₁ rises through zero with an ε₂ under 2, or under 5 if that zero is sharp. The strongest peak of energy loss can lie far higher. Over 8 eV ε₁ often grazes zero, so the plasmon can be many eV wide, and another zero could have counted. Its energy hasn't been tested against measurement."], "values": {"unscreened_plasma_energy_of_free_electrons_eV": 4.75, "least_unscreened_plasma_energy_over_polarisations_eV": 4.69, "polarisation_of_plasmon_and_onset": "none, as they are those of the mean ε", "lowest_plasmon_eV": 18.96, "interband_onset_eV": null, "reflectance_percent": {"450 nm": 47, "550 nm": 56, "633 nm": 54, "650 nm": 53}, "permittivity_at_633_nm": {"ε1": -0.82, "ε2": 20}, "dip_in_reflectance": {"wavelength_nm": 700, "reflectance_percent": 52}, "interband_ε2": {"0.5 eV": 50, "0.75 eV": 32, "1 eV": 28, "1.25 eV": 23, "1.5 eV": 18, "2 eV": 20, "3 eV": 11, "5 eV": 7.0}, "plasmonic_quality_−ε1/ε2_at_633_nm": 0.04, "colour_CIELAB": {"L*": 79, "a*": -4, "b*": 7, "C*": 8}, "sunlight_absorbed_by_an_opaque_piece_percent": 42, "daylight_through_a_10_nm_film_percent": 25, "width_of_hyperbolic_range_eV": 0.0, "absorption_of_a_small_sphere_in_water_um2_per_um3": {"400 to 700 nm": 19, "700 to 1350 nm": 6.6}, "mean_interband_ε2_from_800_to_2500_nm": 28}, "structure": {"cell": {"a": 4.025, "c": 7.77}, "sites": [["Ca", "1a", 0, 0, 0], ["Rh", "4i", 0, 0.5, 0.3185], ["Si", "1b", 0, 0, 0.5], ["Si", "2h", 0.5, 0.5, 0.1658]], "relaxed_in": "r²SCAN", "starting_structure": "a calculated one from the Alexandria database"}, "ground_state": {"method": "r²SCAN", "program": "dft", "energy_above_hull_meV_per_atom": 39, "magnetic_order": "none"}, "notes_on_the_results": {"notes": ["The free electrons' plasma energy is 4.75 eV (4.7 across c and 4.9 along c). The mean ε₁ first rises through zero at 1.69 eV, but with an ε₂ of 19 that is too damped to count as a plasmon. The lowest zero that is sharp, or has little loss, is the plasmon at 18.96 eV.", "The mean ε₂ of the transitions between bands is already over 1 at 0.3 eV, the lowest energy that is looked at, so no onset is given. A clear window, in which it stays under 1 just above the plasmon, is looked for only where the plasmon lies under 5 eV.", "At 633 nm, by axis, ε is −1.7 + 22i across c and 0.95 + 15i along c. Depending on the polarisation, it reflects 57% across c and 48% along c, a contrast of 9 points.", "The absorption of a small sphere of it in water has no strong, clear peak between 0.5 and 5 eV, but rises to 63 μm² per μm³ by 5 eV. The sphere's plasmon needs ε₁ near −3.5 and a small ε₂.", "From 3.42 eV to 4.13 eV, ε₁ is negative for one polarisation and positive for another, and that is the widest of several such stretches. But to count as hyperbolic it has to be larger in size than ε₂ in both, and no such range is 0.05 eV wide. Within that stretch it comes nearest at 3.82 eV, where ε is −1.3 + 8.2i across c and 1.2 + 7.3i along c."]}, "run_times": {"this_property": ["r²SCAN single point with independent-particle optics (8 atoms, 486 k-points, 111 bands, k·p interpolation between the k-points): 85 s on 4 vCPUs (AMD EPYC)."]}}